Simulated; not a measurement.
{"formula": "PtSbSe4", "space_group": "C2/m", "property": "Mössbauer parameters", "of": {"nucleus": "121Sb"}, "method": {"name": "r²SCAN+rVV10", "program": "dft", "known_error": "In our tests its isomer shifts missed 16 measured ones by 0.5 mm/s on average, and its quadrupole couplings missed 83 measured ones of various elements, three of them Sb's, by 10% in the median."}, "notes": ["The parameters are for atoms at rest. Velocities are for the γ ray of 37.13 keV. The coupling is eQVzz, for the ground level's tabulated quadrupole moment Q of −543 mb (Stone, IAEA, INDC(NDS)-0833, 2021).", "The isomer shift is against InSb, from the density at the nucleus by a straight line that is fitted to the measured shifts of 16 sites. In our tests that line put InSb itself at +0.47 mm/s, and not at zero. How well it ranks similar crystals hasn't been tested.", "Spin–orbit coupling is left out, which can move the gradients at and beside Pt and Sb. In our tests it moved some heavy elements' by next to nothing, and Bi's in Bi₂Se₃ by over half."], "structure": {"cell": {"a": 11.89, "b": 3.768, "c": 6.544, "beta": 101.05}, "sites": [["Pt", "2a", 0, 0, 0], ["Sb", "2d", 0, 0.5, 0.5], ["Se", "4i", 0.133, 0, 0.3494], ["Se", "4i", 0.3777, 0, 0.0955]], "relaxed_in": "r²SCAN+rVV10", "starting_structure": "a calculated one from the Alexandria database"}, "values": {"sites": {"Sb": {"isomer_shift_mm_per_s": -3.88, "quadrupole_coupling_mm_per_s": -2.42, "Vzz_1e21_V_per_m2": 5.52, "asymmetry": 0.41, "Vzz_axis": "at 56° to its shortest bond (to Se)"}}}, "ground_state": {"method": "r²SCAN+rVV10", "program": "dft", "energy_above_hull_meV_per_atom": 47, "magnetic_order": "none"}, "notes_on_the_results": {"notes": ["By Löwdin's projections, Sb's valence shell holds 1.76 s and 2.54 p electrons, of which the p orbital along the axis of Vzz holds 0.82 electrons, and the two across it 0.86 each on average. These counts move charge from anions to cations, so they compare only between sites with like neighbours, and to about 0.03 electron. In our tests an imbalance of under 0.2 electron followed the gradient poorly. In a few test crystals an s electron was worth about −19 mm/s of shift, and a p electron +1."]}, "run_times": {"this_property": ["r²SCAN+rVV10 single point with electric field gradients, 2 runs (6 atoms): 16 s (1,470 k-points) and 28 s (3,240 k-points) on 16 vCPUs (AMD EPYC).", "r²SCAN+rVV10 single point (6 atoms, 756 k-points): 16 s on 16 vCPUs (AMD EPYC).", "Together these used 16 vCPU-minutes."]}}